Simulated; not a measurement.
{"material": "amorphous Al₀.₈Ti₀.₂O₁.₆ on Si₃Ge", "family": "amorphous insulators on silicon, germanium and other cubic channels", "design": {"channel": "Si3Ge", "host": "Al", "guest": "Ti", "share": 0.2, "nitrogen": 0}, "what": "one cell of amorphous Al₀.₈Ti₀.₂O₁.₆", "formula": "Al36Ti9O72", "method": "Quenched from the melt with the learned potential PET-MAD, which also gave the vibrations, and relaxed with its cell in r²SCAN (our DFT code). The gap with vibrations is from one snapshot, so its difference from the gap at rest is noisy. A gap is at Γ. It passes over one filled level for every 20 anions, and up to as many empty ones that are spread over fewer than ten atoms. Our DFT code is version 0.2.0, and VASP is version 6.6.1, in our patched build r10. PET-MAD gives forces in two ways, as the gradient of its energy and by a quicker direct prediction, which needn't agree with it. This cell was quenched with the gradient, and the glasses in the method's own check against measurements with the direct forces. The optical permittivity is from r²SCAN in VASP.", "check_against_measurements": {"summary": "This method failed its check, against internal photoemission from one group on 12 channels and photoemission from seven groups on silicon. Between channels, a change in the insulator's conduction edge over the channel's valence edge was 0.68 eV off (root mean square), where 0.5 was allowed and predicting no change gives 0.70. A change of insulator was 0.69 eV off for electrons, against 0.64, and 0.87 for holes, against 0.92. Without silica, both were about twice as far off as predicting no change. Against internal photoemission, the conduction edges of insulators other than silica lay 0.5 eV too low on silicon, on average, and 0.5 eV too high on germanium. Barriers for holes were 0.7 eV too high on average, and Al₂O₃'s and HfO₂'s on silicon 0.9 to 2.3 eV too high. Nine of the alloy channels weren't compared, SiGe among them. The channel's gap, which the barrier for electrons subtracts, is unchecked, as are the density, the permittivity and the bonds.", "properties": {}}, "caveats": ["By our own rule, a cell is partly crystallised if its cations' strongest Bragg peak is over half a perfect crystal's. Glassy ones have 0.15 to 0.4 of it, and some lie between.", "The hybrid's gaps of these glasses can miss those of real films by about 2 eV either way. Silica's is 9.9 eV against a measured 8.9 (Afanas'ev and Stesmans, 2000)."], "quench_ps": 14.1, "partly_crystallised": false, "density_g_cm3": 3.213, "optical_permittivity_zz": 3.189, "gap_ev": {"r2scan": 3.706, "hse06": 5.046, "dielectric_dependent_pbe0": 6.501, "dielectric_dependent_pbe0_with_vibrations": 5.866}, "cations": {"Al": {"anions_around": 4.667, "median_bond_angstrom": 1.815}, "Ti": {"anions_around": 5.444, "median_bond_angstrom": 1.941}}, "largest_force_left_ev_angstrom": 0.025, "structure_from_learned_potential": {"lattice_angstrom": [[10.984, 0.0, 0.0], [0.0, 10.984, 0.0], [0.0, 0.0, 10.984]], "sites_fractional": [["O", 0.8699, 0.729, 0.0343], ["Al", 0.922, 0.599, 0.9571], ["O", 0.7153, 0.6336, 0.4273], ["O", 0.6731, 0.988, 0.8261], ["Al", 0.1394, 0.6449, 0.3299], ["O", 0.1653, 0.3383, 0.0465], ["Ti", 0.8981, 0.2977, 0.315], ["Ti", 0.9486, 0.8698, 0.038], ["Al", 0.6002, 0.6701, 0.5383], ["O", 0.418, 0.276, 0.6425], ["O", 0.2007, 0.9608, 0.7622], ["Al", 0.6782, 0.3953, 0.4247], ["O", 0.3411, 0.968, 0.2365], ["Al", 0.2395, 0.8714, 0.1523], ["O", 0.1879, 0.5237, 0.2371], ["O", 0.1926, 0.3779, 0.4683], ["Al", 0.4843, 0.4368, 0.9482], ["Al", 0.6762, 0.6888, 0.0129], ["O", 0.0251, 0.5108, 0.0371], ["Ti", 0.1554, 0.9595, 0.5703], ["O", 0.0136, 0.8615, 0.8718], ["O", 0.2478, 0.1055, 0.9696], ["O", 0.2355, 0.6386, 0.4571], ["O", 0.1224, 0.9286, 0.0549], ["O", 0.4897, 0.6248, 0.4272], ["Al", 0.7093, 0.1958, 0.5733], ["O", 0.5221, 0.6192, 0.97], ["O", 0.8515, 0.903, 0.7041], ["Al", 0.9964, 0.5257, 0.7005], ["O", 0.709, 0.7142, 0.8447], ["O", 0.6383, 0.8226, 0.592], ["Al", 0.0586, 0.3645, 0.5469], ["O", 0.5946, 0.3881, 0.0696], ["O", 0.0127, 0.1718, 0.082], ["O", 0.9059, 0.3081, 0.9339], ["O", 0.5976, 0.4556, 0.2993], ["O", 0.0872, 0.8009, 0.6219], ["Al", 0.3564, 0.5251, 0.4508], ["Al", 0.4763, 0.3875, 0.2118], ["O", 0.3669, 0.4105, 0.3313], ["O", 0.032, 0.0654, 0.6178], ["Ti", 0.4983, 0.4241, 0.6834], ["Al", 0.9567, 0.0884, 0.4633], ["Al", 0.6715, 0.0026, 0.9845], ["O", 0.1576, 0.5711, 0.6902], ["Al", 0.2053, 0.3569, 0.313], ["Al", 0.7284, 0.4647, 0.1076], ["Ti", 0.1115, 0.0021, 0.8887], ["O", 0.9837, 0.6747, 0.3622], ["O", 0.1481, 0.7868, 0.254], ["O", 0.814, 0.0559, 0.5432], ["O", 0.0341, 0.3598, 0.7088], ["Al", 0.1745, 0.1842, 0.0943], ["O", 0.3665, 0.8169, 0.0626], ["O", 0.4818, 0.8325, 0.8294], ["Al", 0.8831, 0.1508, 0.9821], ["Al", 0.8766, 0.6018, 0.4645], ["O", 0.4028, 0.0464, 0.7571], ["O", 0.0577, 0.9576, 0.4211], ["O", 0.5126, 0.0505, 0.019], ["O", 0.5183, 0.2281, 0.2018], ["Al", 0.7036, 0.5452, 0.796], ["Al", 0.3162, 0.0884, 0.3427], ["O", 0.2561, 0.6125, 0.9599], ["Al", 0.8038, 0.9812, 0.279], ["Al", 0.5861, 0.1449, 0.3199], ["O", 0.6978, 0.2327, 0.3975], ["O", 0.8372, 0.473, 0.7396], ["O", 0.8315, 0.8729, 0.3968], ["O", 0.538, 0.7734, 0.2531], ["Ti", 0.429, 0.1261, 0.5956], ["O", 0.6467, 0.0113, 0.2494], ["Ti", 0.6383, 0.8446, 0.7672], ["O", 0.5862, 0.1012, 0.6019], ["Al", 0.89, 0.0629, 0.7033], ["Al", 0.4015, 0.1142, 0.9082], ["O", 0.2623, 0.0711, 0.4979], ["O", 0.6068, 0.5816, 0.6671], ["O", 0.0447, 0.3421, 0.2553], ["O", 0.9852, 0.5102, 0.5408], ["O", 0.2374, 0.1984, 0.2481], ["Al", 0.7953, 0.8645, 0.5522], ["O", 0.457, 0.125, 0.4085], ["Al", 0.2695, 0.5661, 0.7994], ["Al", 0.3502, 0.8847, 0.7402], ["O", 0.8381, 0.9869, 0.0097], ["Al", 0.9911, 0.8353, 0.3338], ["O", 0.8671, 0.7153, 0.5892], ["Al", 0.9595, 0.7815, 0.7247], ["O", 0.972, 0.0944, 0.8475], ["O", 0.718, 0.1619, 0.0123], ["O", 0.3861, 0.5165, 0.6062], ["O", 0.971, 0.6429, 0.8114], ["Al", 0.2196, 0.7056, 0.6091], ["O", 0.3789, 0.4462, 0.0906], ["O", 0.8404, 0.3613, 0.1573], ["Al", 0.4005, 0.7192, 0.9336], ["O", 0.632, 0.8492, 0.0464], ["O", 0.7704, 0.5361, 0.9641], ["O", 0.8303, 0.4357, 0.392], ["O", 0.973, 0.2506, 0.4719], ["Ti", 0.5059, 0.8931, 0.1595], ["O", 0.3074, 0.8513, 0.5869], ["O", 0.5996, 0.4244, 0.8269], ["Al", 0.6063, 0.6269, 0.3021], ["O", 0.8863, 0.1163, 0.3121], ["O", 0.378, 0.4572, 0.8254], ["Al", 0.8903, 0.3266, 0.7773], ["O", 0.6894, 0.6139, 0.1616], ["O", 0.8101, 0.2083, 0.7064], ["O", 0.6372, 0.3569, 0.5746], ["Al", 0.5729, 0.2201, 0.0472], ["O", 0.3082, 0.7227, 0.7766], ["Ti", 0.216, 0.4961, 0.0735], ["Al", 0.9915, 0.3512, 0.0735], ["O", 0.9245, 0.9006, 0.2037], ["O", 0.4591, 0.2594, 0.9395]]}, "structure_after_r2scan": {"lattice_angstrom": [[10.827, 0.047, -0.08], [0.047, 11.079, -0.101], [-0.08, -0.101, 11.007]], "sites_fractional": [["O", 0.8702, 0.7282, 0.0358], ["Al", 0.923, 0.5992, 0.9562], ["O", 0.7134, 0.6368, 0.4297], ["O", 0.6778, 0.9814, 0.8271], ["Al", 0.1381, 0.6466, 0.3274], ["O", 0.17, 0.3361, 0.0548], ["Ti", 0.8992, 0.2965, 0.3145], ["Ti", 0.9482, 0.8701, 0.0431], ["Al", 0.5907, 0.6619, 0.5391], ["O", 0.4131, 0.2766, 0.6427], ["O", 0.2003, 0.9575, 0.767], ["Al", 0.6749, 0.394, 0.4212], ["O", 0.3411, 0.9664, 0.2404], ["Al", 0.2384, 0.8709, 0.1554], ["O", 0.1892, 0.5271, 0.2342], ["O", 0.2027, 0.3913, 0.4647], ["Al", 0.4834, 0.4354, 0.9456], ["Al", 0.6792, 0.6902, 0.0155], ["O", 0.0266, 0.5084, 0.0347], ["Ti", 0.1555, 0.9575, 0.5719], ["O", 0.0112, 0.8604, 0.8753], ["O", 0.2473, 0.1032, 0.9707], ["O", 0.2328, 0.6399, 0.4561], ["O", 0.1203, 0.9312, 0.0598], ["O", 0.4842, 0.6157, 0.4234], ["Al", 0.7099, 0.2019, 0.5736], ["O", 0.5238, 0.6211, 0.9684], ["O", 0.8544, 0.9039, 0.6896], ["Al", 0.9923, 0.53, 0.6968], ["O", 0.7105, 0.7138, 0.846], ["O", 0.6329, 0.8129, 0.5932], ["Al", 0.0704, 0.3685, 0.5477], ["O", 0.5959, 0.3868, 0.0659], ["O", 0.0126, 0.1727, 0.0824], ["O", 0.91, 0.3072, 0.9335], ["O", 0.6004, 0.4566, 0.2932], ["O", 0.0871, 0.8027, 0.6224], ["Al", 0.3451, 0.5149, 0.4495], ["Al", 0.4776, 0.3885, 0.2057], ["O", 0.3683, 0.4058, 0.3239], ["O", 0.0374, 0.0694, 0.6188], ["Ti", 0.4945, 0.4241, 0.6827], ["Al", 0.9634, 0.0947, 0.4635], ["Al", 0.6714, 0.0014, 0.9853], ["O", 0.1556, 0.5746, 0.6866], ["Al", 0.2069, 0.3544, 0.3087], ["Al", 0.7284, 0.4665, 0.1082], ["Ti", 0.1094, 0.0003, 0.8916], ["O", 0.9804, 0.6747, 0.3623], ["O", 0.1446, 0.7864, 0.2529], ["O", 0.82, 0.0789, 0.5388], ["O", 0.0393, 0.3636, 0.7074], ["Al", 0.1756, 0.1818, 0.0957], ["O", 0.3656, 0.8174, 0.065], ["O", 0.4814, 0.8347, 0.8352], ["Al", 0.8831, 0.1515, 0.9791], ["Al", 0.8766, 0.5937, 0.4612], ["O", 0.4035, 0.0461, 0.7552], ["O", 0.059, 0.9574, 0.4219], ["O", 0.5124, 0.0522, 0.0159], ["O", 0.5169, 0.2297, 0.1963], ["Al", 0.7018, 0.5444, 0.7986], ["Al", 0.3142, 0.0862, 0.3467], ["O", 0.2528, 0.6146, 0.96], ["Al", 0.8012, 0.9835, 0.2886], ["Al", 0.5821, 0.149, 0.3165], ["O", 0.697, 0.2357, 0.3916], ["O", 0.8386, 0.4738, 0.7423], ["O", 0.8301, 0.8756, 0.4057], ["O", 0.5379, 0.7741, 0.2577], ["Ti", 0.43, 0.1267, 0.5963], ["O", 0.643, 0.012, 0.2519], ["Ti", 0.6364, 0.8406, 0.7683], ["O", 0.5894, 0.1037, 0.6028], ["Al", 0.8877, 0.0657, 0.6956], ["Al", 0.3996, 0.1143, 0.9057], ["O", 0.2652, 0.0673, 0.501], ["O", 0.6044, 0.5795, 0.6693], ["O", 0.0455, 0.3465, 0.254], ["O", 0.9872, 0.5057, 0.5377], ["O", 0.2345, 0.194, 0.2519], ["Al", 0.792, 0.8366, 0.5523], ["O", 0.4561, 0.1312, 0.4084], ["Al", 0.2659, 0.5689, 0.8], ["Al", 0.351, 0.8849, 0.7422], ["O", 0.8402, 0.9875, 0.0111], ["Al", 0.9882, 0.8344, 0.3364], ["O", 0.8705, 0.7007, 0.5951], ["Al", 0.9622, 0.783, 0.7286], ["O", 0.9694, 0.0904, 0.8452], ["O", 0.7186, 0.1614, 0.0099], ["O", 0.3839, 0.5186, 0.6045], ["O", 0.973, 0.6446, 0.8136], ["Al", 0.2211, 0.705, 0.6082], ["O", 0.3813, 0.4514, 0.0863], ["O", 0.8416, 0.363, 0.1577], ["Al", 0.3991, 0.7201, 0.9354], ["O", 0.6331, 0.8502, 0.0505], ["O", 0.7701, 0.5368, 0.9653], ["O", 0.8288, 0.4348, 0.3927], ["O", 0.9914, 0.254, 0.4649], ["Ti", 0.5076, 0.8921, 0.1645], ["O", 0.3096, 0.8484, 0.589], ["O", 0.599, 0.4231, 0.8255], ["Al", 0.6036, 0.6265, 0.3019], ["O", 0.8889, 0.1178, 0.312], ["O", 0.3747, 0.4583, 0.8232], ["Al", 0.8961, 0.3289, 0.778], ["O", 0.6896, 0.6153, 0.163], ["O", 0.8089, 0.2132, 0.7116], ["O", 0.6346, 0.3581, 0.5704], ["Al", 0.5725, 0.2203, 0.043], ["O", 0.3092, 0.7223, 0.7779], ["Ti", 0.2149, 0.4977, 0.0716], ["Al", 0.9933, 0.3508, 0.0754], ["O", 0.9161, 0.8984, 0.2089], ["O", 0.4564, 0.2593, 0.9352]]}, "run_times": ["r²SCAN and HSE06 on the channel's crystal in our DFT code (8 atoms): 120 s on 16 vCPUs (Intel Xeon).", "melt and quench of the insulator on the channel with PET-MAD, 10 runs (234 atoms): 665 to 1,582 s each on 16 vCPUs (AMD EPYC, Intel Xeon).", "r²SCAN relaxation of the stack in our DFT code, 10 runs (234 atoms): 103 to 419 s each on 16 vCPUs (AMD EPYC, Intel Xeon).", "melt, quench and vibrations of the glass with PET-MAD, on its energy's gradient, 6 runs (117 atoms): 2,584 to 2,956 s each on 4 vCPUs (Intel Xeon).", "r²SCAN relaxation of the glass in our DFT code, 6 runs (117 atoms): 108 to 408 s each on 16 vCPUs (AMD EPYC, Intel Xeon).", "levels of the glass in our DFT code, once with HSE06 and twice with dielectric-dependent PBE0, 6 runs (117 atoms): 160 to 321 s each on 16 vCPUs (AMD EPYC, Intel Xeon)."]}